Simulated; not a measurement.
{"fragment": "CH3NHCH2", "formula": "C2H6N", "face": "CoSi₂(110)", "about": "Part of a network of reactions for the thermal atomic layer deposition of CoSi2 on itself. The slab was cut from the crystal at rev-vdW-DF2's lattice (a = 5.349 Å), and is 7.6 Å thick, with its lowest 60% of atoms held and Co and Si outermost. In rev-vdW-DF2 its surface energy is 16% above that of the lowest face that was tried, (111), at chemical potentials midway between those of the film's equilibria with its two neighbouring solids. In rev-vdW-DF2's tests of this slab with Cl, CO and an adatom, a finer k-mesh than the energies' moved an energy of adsorption by up to 0.03 eV (1.8%), a wider cell (where the site was the same) by 0.02 eV (1.3%), and more held layers by 0.03 eV (1.8%), where the percentages are of those energies' mean size.", "method": "Plane-wave PAW DFT. rev-vdW-DF2 made the structures and vibrations, from starts that learned potentials proposed, and r²SCAN+rVV10, optB88-vdW and RPBE are single points on those structures. optB88-vdW is close kin to rev-vdW-DF2, so their agreement shows little, and RPBE has no dispersion, so it binds large fragments too weakly. A star marks what is adsorbed. Each fragment is alone in its cell on a clean face, where a film that grows is crowded and rough. Energies are electronic, with no zero-point energy unless they say so. The slab is Co30Si60, with its lowest 54 atoms held, in a cell of 1.21 nm² by 25 Å, with a dipole correction. Its k-mesh is 2×2 shifted for structures and 3×3 shifted for energies, which are extrapolated from a Gaussian smearing of 0.2 eV. Each energy had a search for lower electronic states. rev-vdW-DF2's also tested for a magnet, and the other methods have spin only where it found one. Free molecules and solids were relaxed in rev-vdW-DF2 too, in cells and meshes of their own, and each method has one cutoff for them and the slab. Atoms count as bonded within 1.22 times the sum of their covalent radii plus 0.1 Å, and hollows of different stacking aren't told apart. Wavenumbers are with the slab held still, so by the reduced mass the stretch of a bond to one of its atoms is too low, by up to about half where that atom is much the lighter.", "search": "The learned potential PET-MAD relaxed 112 starts, which were made by docking it at random sites. It then tried 64 changes to the lowest. Another learned potential relaxed 144 more starts. DFT relaxed 5 of the proposed structures.", "known_errors": ["Against 9 binding energies of H, O and small molecules on Ru, Rh and Ir, derived from measurements, the mean absolute error was 0.33 eV (29% of the mean size) in rev-vdW-DF2, 0.49 (43%) in r²SCAN+rVV10, 0.33 (29%) in optB88-vdW and 0.29 (25%) in RPBE. In rev-vdW-DF2, all of them were too strong. RPBE's error is mostly that of NH₃ and two alkanes, which it binds too weakly or not at all. In rev-vdW-DF2, 7 differences between them of over 0.2 eV (0.61 on average) were 25% off, and 100% had the right sign. So rev-vdW-DF2 missed our pass mark (0.2 eV and 25%, with differences under 50% off and 85% right in sign). Trends between faces are barely tested. No measured case had a halogen, a precursor or a large ligand, or was on Mo or a compound.", "A random 75 early fragments were searched again, about three times as hard and from another seed. In rev-vdW-DF2 that found a state over 0.1 eV lower (3% of a mean formation energy) in 6 of them, by at most 0.8 eV. The larger ones among them had had about 50 to 65 starts on PET-MAD, where later ones have 112."], "formation_energy_eV": {"reaction": "2 CH4(g) + NH3(g) → CH3NHCH2* + 2.5 H2(g)", "rev-vdW-DF2": 0.83, "r²SCAN+rVV10": 0.92, "optB88-vdW": 0.76, "RPBE": 2.01, "range": "1.25 eV, 111% of their mean size (0.16 eV without RPBE)", "signs": "agree"}, "in_rev-vdW-DF2": {"bonded": "C to 1 Si; N to 1 Si", "bonds_to_the_slab_Å": {"C1–Si(s)": [1.94], "N4–Si(s)": [1.99]}, "own_bonds_Å": {"C1–H2": 1.1, "C1–H3": 1.1, "C1–N4": 1.49, "N4–H5": 1.04, "N4–C6": 1.49, "C6–H7": 1.1, "C6–H8": 1.1, "C6–H9": 1.1}, "bader_charge_e": -0.68, "bader_charges_e": {"C1": -0.33, "H2": 0.03, "H3": 0.04, "N4": -1.18, "H5": 0.38, "C6": 0.28, "H7": 0.03, "H8": 0.04, "H9": 0.04}, "work_function_eV": {"clean": 5.09, "with_it": 4.27}, "largest_move_of_a_slab_atom_Å": 0.3, "poses_and_their_eV_above_it_on_the_structures_mesh": [["C to 1 Si; N to 1 Si", 0.0], ["C to 1 Si; N to 1 Si", 0.02], ["C to 1 Si; N to 1 Co", 0.27], ["C to 1 Si; N to 1 Co", 0.34]], "structure_Å": "C1 0.00 0.00 1.69; H2 -0.45 -0.59 2.51; H3 -0.19 1.07 1.86; N4 1.47 -0.19 1.66; H5 1.67 -1.21 1.57; C6 2.18 0.32 2.86; H7 1.74 -0.12 3.77; H8 2.07 1.41 2.89; H9 3.24 0.07 2.79; Si(s) -0.72 -0.47 -0.04; Si(s) 2.15 0.50 -0.07"}, "run_times": ["a search for a fragment's poses with the learned potential PET-MAD (99 atoms): 548 s on 16 vCPUs (AMD EPYC).", "relaxations with a learned potential, and not DFT (99 atoms): 34 s on one shared H100.", "rev-vdW-DF2 relaxation of a slab, 6 runs (90 to 99 atoms): 25 to 474 s each on 16 vCPUs (AMD EPYC, Intel Xeon).", "rev-vdW-DF2 single point on a slab, with a search for lower electronic states, 3 runs (90 to 99 atoms): 59 to 470 s each on 16 vCPUs (AMD EPYC, Intel Xeon).", "r²SCAN+rVV10 single point on a slab, with a search for lower electronic states, 2 runs (90 to 99 atoms): 132 to 149 s each on 16 vCPUs (AMD EPYC).", "optB88-vdW single point on a slab, with a search for lower electronic states, 2 runs (90 to 99 atoms): 86 to 154 s each on 16 vCPUs (AMD EPYC, Intel Xeon).", "RPBE single point on a slab, with a search for lower electronic states, 2 runs (90 to 99 atoms): 38 to 131 s each on 16 vCPUs (AMD EPYC, Intel Xeon).", "rev-vdW-DF2 force constants of an adsorbate by finite differences in the DFT code, 2 runs (99 atoms): 295 to 554 s each on 16 vCPUs (AMD EPYC)."]}